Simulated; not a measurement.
{"formula": "HoRh2Si2", "space_group": "I4/mmm", "property": "electric field gradients and quadrupole couplings", "method": {"name": "r²SCAN", "program": "our DFT code", "known_error": "In our tests on 74 crystals, 83 quadrupole couplings of various elements lay typically 10% from the measured ones, and within 25% four times in five, though small ones can be far off."}, "notes": ["The gradients are for atoms at rest. Vzz is the tensor's principal value of largest size.", "In our tests on five metals of lanthanides with 4f in the core, each relaxed in both codes, our DFT code's and VASP's gradients at atoms other than the lanthanide and Pt differed by up to a quarter, and small ones and their asymmetries by more.", "The remaining notes are on the crystal's structure and ground state.", "Ho is calculated as trivalent, with its 4f electrons held in the core, so their moment and levels are left out. Its PAW file is pslibrary's, regenerated with an added f projector that was set by agreement with VASP."], "caution": "Some of these results are doubtful; see the notes after them.", "values": {"sites": {"Ho": {"Vzz_1e21_V_per_m2": null}, "Rh": {"Vzz_1e21_V_per_m2": -1.35, "asymmetry": 0.0, "Vzz_axis": "along c"}, "Si": {"Vzz_1e21_V_per_m2": 0.61, "asymmetry": 0.0}}}, "structure": {"cell": {"a": 4.028, "c": 9.914}, "sites": [["Ho", "2a", 0, 0, 0], ["Rh", "4d", 0, 0.5, 0.25], ["Si", "4e", 0, 0, 0.3782]], "relaxed_in": "r²SCAN", "starting_structure": "a measured one from the Crystallography Open Database"}, "ground_state": {"method": "r²SCAN", "program": "our DFT code", "energy_above_hull_meV_per_atom": 0, "magnetic_order_without_4f_moments": "none"}, "notes_on_the_results": {"notes": ["In 10²¹ V/m², Vzz comes out as −7.22 (asymmetry 0.00) at Ho. That isn't given as a value, since the 4f electrons are frozen as a round shell, which leaves out their own gradient.", "By Löwdin's projections, Rh's d orbitals hold 8.37 electrons, and dxy + dx²−y² − (dxz + dyz)/2 − dz² is −0.11, with z along the axis of Vzz. These counts move charge from anions to cations, so they compare only between sites with like neighbours, and to about 0.03 electron. A positive imbalance makes Vzz more positive, but uneven p orbitals, which aren't counted, often outweigh it.", "At Si, a coarser mesh of k-points may change the gradient by up to a quarter, or by 0.04 × 10²¹ V/m² where it is small."]}, "run_times": {"this_property": ["Our DFT code, r²SCAN single point with electric field gradients, 2 runs (5 atoms): 14 s (2,304 k-points) and 24 s (4,800 k-points) on 4 vCPUs (AMD EPYC).", "Our DFT code, r²SCAN single point (5 atoms, 1,125 k-points): 15 s on 4 vCPUs (AMD EPYC).", "Together these used 3.5 vCPU-minutes."]}}